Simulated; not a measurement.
{"formula": "Ga2O3", "space_group": "R3m", "property": "band gap", "method": {"name": "HSE06, without phonons or spin–orbit coupling, but for the values that name the coupling", "program": "dft", "known_error": "In our tests on 31 oxides and halides of Zn, Cd, Ga, In, Ge, Sn or Sb, HSE06's gap was nearly always narrower than the measured one, by 0.55 eV on average."}, "caution": "The crystal's structure or ground state is in some doubt; see the notes after the results.", "values": {"band_gap_eV": 3.78, "gap_type": "direct", "valence_top_at": "Γ", "conduction_bottom_at": "Γ", "least_direct_gap_eV": 3.78, "band_gap_with_spin_orbit_eV": 3.78}, "measured": ["Measured on Ga2O3 (C2/m): band gap 4.98 eV.", "Measured on Ga2O3 (phase not stated): band gap 4.8 eV (native surface oxide on Ga).", "Measured on Ga2O3 (β, C2/m): band gap 4.7 eV (approximate).", "Measured on Ga2O3 (β, C2/m): smallest direct gap 4.9 eV (ARPES)."], "structure": {"cell": {"a": 3.141, "c": 17.895}, "sites": [["Ga", "3a", 0, 0, 0], ["Ga", "3a", 0, 0, 0.5002], ["O", "3a", 0, 0, 0.1117], ["O", "3a", 0, 0, 0.6648], ["O", "3a", 0, 0, 0.8861]], "relaxed_in": "r²SCAN", "starting_structure": "a calculated one from the Alexandria database"}, "ground_state": {"method": "r²SCAN", "program": "dft", "energy_above_hull_meV_per_atom": 87, "band_gap_eV": 2.7, "magnetic_order": "none"}, "notes_on_the_results": {"notes": ["Spin–orbit coupling doesn't change the gap in r²SCAN on this structure, and so is taken not to change HSE06's.", "The remaining notes are on the crystal's structure and ground state.", "The crystal lies 87 meV per atom above another structure of this formula, a measured one (COD 2004987) in space group C2/m."]}, "run_times": {"this_property": ["HSE06 single point with band energies (5 atoms, 256 k-points, bands at 1 k-point): 9 s on 16 vCPUs (AMD EPYC).", "r²SCAN+SOC single point with band energies (5 atoms, 256 k-points, with a search for the band edges over many further k-points): 14 s on 4 vCPUs (AMD EPYC).", "Together these used 3.3 vCPU-minutes.", "Of these, the runs added for a study of the band edges with spin–orbit coupling (methods run: r²SCAN+SOC) used 56 vCPU-seconds.", "A calculation may also rest on runs that weren't added for it."]}}